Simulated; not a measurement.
{"formula": "AuIn2", "space_group": "Fm-3m", "property": "sound speeds, the Debye temperature, and rough estimates of the thermal conductivity", "method": {"name": "Christoffel's equation for sound, starting from the crystal as relaxed in LAK", "program": "VASP 6.6.1", "run_in": "LAK", "by_quantity": ["Debye temperature, longitudinal speed of sound, transverse speed of sound: LAK, from the elastic constants"], "in_general": "The elastic constants, from strained cells in the ground state's own method, give the speeds and the Debye temperature. Cahill's model gives the conductivity of a glass, and Slack's formula a rough one for the crystal, with no scattering calculated and the anharmonicity guessed from Poisson's ratio. In our test on 51 measured crystals, with r²SCAN's elastic constants, Slack's was typically off by a factor of 2.6, either way. The ground state's own program gives the stresses. Our own scripts fit the elastic constants to them, and apply the published formulas."}, "structure": {"cell": {"a": 6.742}, "sites": [["Au", "4a", 0, 0, 0], ["In", "8c", 0.25, 0.25, 0.25]], "relaxed_in": "LAK", "starting_structure": "a measured one from the Crystallography Open Database"}, "values": {"longitudinal_sound_speed_of_a_polycrystal_in_km/s": 2.67, "shear_sound_speed_of_a_polycrystal_in_km/s": 1.41, "Debye_mean_of_the_sound_speeds_in_km/s": 1.57, "highest_sound_speed_in_any_direction_in_km/s": 2.74, "lowest_sound_speed_in_any_direction_in_km/s": 1.27, "acoustic_impedance_of_a_polycrystal_in_MRayl": 24.7, "Debye_temperature_from_the_elastic_constants_in_K": 159, "least_lattice_thermal_conductivity_at_300_K_by_Cahill's_model_in_W/(m_K)": 0.34, "lattice_thermal_conductivity_at_300_K_by_Slack's_formula_in_W/(m_K)": null}, "notes_on_the_results": {"notes": ["Sound, from the elastic constants by VASP's LAK: in a polycrystal 2.67 km/s lengthwise and 1.41 in shear, from a bulk modulus of 41.3 GPa, a shear modulus of 18.3 GPa and a density of 9.25 g/cm³. Its acoustic impedance is 24.7 MRayl.", "The three waves' speeds in km/s are 2.57, 1.51 and 1.51 along a. Over all directions they range from 1.27 to 2.74.", "Debye temperature: 159 K, from a mean speed of 1.57 km/s, which is over the single crystal's directions and weights the slowest waves most.", "Cahill's model gives 0.34 W/(m K) at 300 K for the conductivity that its lattice would have as a glass, which is roughly the least that it could have.", "In LAK it is a metal, whose electrons carry and scatter heat, so Slack's estimate is left out."]}, "run_times": {"this_calculation": ["The learned potential PET-OMat, finite-difference Hessian to precondition DFT's relaxation, 2 runs (3 atoms): 12 to 13 s each on 4 vCPUs (Intel Xeon).", "VASP, LAK relaxation in a fixed cell for the elastic constants, 2 runs (3 atoms, 16×16×16 k-mesh): 14 min (2 steps) and 27 min (4 steps) on 16 vCPUs (AMD EPYC).", "Together these used 11 vCPU-hours."]}}